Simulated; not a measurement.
{"formula": "Ca2TeO5", "space_group": "C2/c", "property": "surface energy and band edges", "of": {"face": "(0 0 1)", "termination": "half a plane of O, with Ca at 0.60 Å beneath it as cut"}, "method": {"name": "r²SCAN on a slab", "program": "dft"}, "notes": ["The cut leaves half of one plane on each side, and a face that ends in a whole plane can have very different values.", "The cut breaks 16.7 Ca–O (2.28 to 2.61 Å) and 3.3 Te–O (1.99 Å) bonds per nm², for the two new faces together.", "The slab is bare and stoichiometric. A learned potential (PET-OMat) chose its cut and starting positions, from which r²SCAN relaxed it.", "The values leave out spin–orbit coupling.", "The remaining notes are on the crystal's structure and ground state.", "The gap in r²SCAN is typically 20 to 30% too narrow, by our tests."], "caution": "Some of these results are doubtful; see the notes after them.", "structure": {"cell": {"a": 11.067, "b": 5.427, "c": 7.504, "beta": 109.69}, "sites": [["Ca", "8f", 0.173, 0.4729, 0.3352], ["Te", "4a", 0, 0, 0], ["O", "4e", 0, 0.1249, 0.25], ["O", "8f", 0.1311, 0.2331, 0.0279], ["O", "8f", 0.1338, 0.2392, 0.6007]], "relaxed_in": "r²SCAN", "starting_structure": "a calculated one from the Alexandria database", "slab": {"atoms": 64, "thickness_A": 14.1, "surface_cell": {"a": 5.43, "b": 11.07, "gamma": 90.0}}}, "values": {"surface_energy_J_per_m2": null, "ionisation_energy_eV": null, "electron_affinity_eV": null}, "ground_state": {"method": "r²SCAN", "program": "dft", "energy_above_hull_meV_per_atom": 8, "magnetic_order": "none"}, "notes_on_the_results": {"notes": ["More than 3.5 Å below the face, neighbouring atoms move 0.9 Å against each other as the slab relaxes, so it may no longer be a piece of this crystal. So its figures are unreliable, and none is given as a value.", "The remaining notes are on the crystal's structure and ground state.", "Another structure of this formula, one built by analogy with a form of Ca₂UO₅, in space group P2_1/c, lies 6 meV per atom below the crystal."], "on_the_method": {"known_error": "None applies, since it gives no value."}}, "run_times": {"this_property": ["The learned potential PET-OMat, first guess at the structure, which DFT may not use (16 atoms): 11 s on 4 vCPUs (AMD EPYC).", "The learned potential PET-OMat, screening and relaxations of candidate slabs, 3 runs (at most 128 atoms): from 93 s (1 face) to 16 min (14 faces) on 16 vCPUs, summing to 21 min.", "r²SCAN relaxation in a fixed cell (64 atoms, 6 k-points, cell with vacuum, 7 steps): 4 s on one H100 GPU.", "r²SCAN single point (64 atoms, 8 k-points, cell with vacuum): 31 s on 16 vCPUs (AMD EPYC).", "r²SCAN single point, 2 runs (16 atoms): 8 s (60 k-points) and 10 s (64 k-points) on 4 vCPUs (Intel Xeon 6975P-C).", "r²SCAN relaxation in a fixed cell, 4 runs (cell with vacuum): from 10 s (32 atoms, 9 k-points, 4 steps) to 56 s (96 atoms, 6 k-points, 8 steps) on 16 vCPUs (Intel Xeon), summing to 2.3 min.", "r²SCAN single point, 4 runs (cell with vacuum): from 10 s (64 atoms, 4 k-points) to 65 s (96 atoms, 8 k-points) on 16 vCPUs, summing to 2.0 min.", "r²SCAN single point, 3 runs (32 atoms): from 21 s (32 k-points) to 40 s (12 k-points, cell with vacuum) on 4 vCPUs (Intel Xeon), summing to 96 s.", "r²SCAN single point with band energies, 2 runs (cell with vacuum): 21 s (48 atoms, 12 k-points, bands at 22 k-points) and 2.3 min (96 atoms, 8 k-points, bands at 17 k-points) on 16 vCPUs.", "r²SCAN single point with band energies, 2 runs (16 atoms, bands at 1 k-point): 5 s (36 k-points) and 11 s (30 k-points) on 4 vCPUs (Intel Xeon).", "HSE06 single point with band energies (16 atoms, 30 k-points, bands at 2 k-points): 13 s on 16 vCPUs (Intel Xeon).", "HSE06 single point, 2 runs (cell with vacuum): 25 s (32 atoms, 6 k-points) and 2.2 min (64 atoms, 4 k-points) on 16 vCPUs.", "Together these used 8.6 vCPU-hours and 4 s of an H100.", "These runs were for 3 cuts of its faces together."]}}